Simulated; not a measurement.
{"formula": "Na3AlCr2Se6", "space_group": "C2/m", "property": "electric field gradients and quadrupole couplings", "method": {"name": "r²SCAN", "program": "dft", "known_error": "In our tests on 74 crystals, none a known magnet or with a U, 83 quadrupole couplings lay typically 10% from the measured ones, but small ones can be far off, and in four salts with nearly degenerate d orbitals Fe's Mössbauer splittings were mostly 1.6 to 3 times too large."}, "notes": ["The gradients are for atoms at rest. Vzz is the tensor's principal value of largest size. A coupling is the size of eQVzz/h, for the isotope's tabulated quadrupole moment Q (Stone, IAEA, INDC(NDS)-0833, 2021). A site's number counts its element's sites in the structure's order.", "The gradients are those of the magnetic state, whose order, uneven filling of the orbitals or slight distortion can give a site a gradient or an asymmetry that the structure's symmetry forbids. Where it makes a site's atoms differ, the largest is given. An NQR line leaves out the hyperfine field of that order, which would split it.", "The remaining notes are on the crystal's structure and ground state.", "r²SCAN can choose the wrong magnetic order, or give one to a crystal that really has none."], "caution": "The crystal's structure or ground state is in some doubt; see the notes after the results.", "values": {"sites": {"Na1": {"Vzz_1e21_V_per_m2": -0.34, "asymmetry": 0.01, "isotope": "23Na", "quadrupole_coupling_size_MHz": 0.858, "highest_NQR_line_MHz": 0.429}, "Na2": {"Vzz_1e21_V_per_m2": -0.34, "asymmetry": 0.02, "isotope": "23Na", "quadrupole_coupling_size_MHz": 0.857, "highest_NQR_line_MHz": 0.428}, "Al": {"Vzz_1e21_V_per_m2": 0.22, "asymmetry": 0.1, "Vzz_axis": "at 56° to its shortest bond (to Se)", "isotope": "27Al", "quadrupole_coupling_size_MHz": 0.78, "highest_NQR_line_MHz": 0.233}, "Cr": {"Vzz_1e21_V_per_m2": 0.6, "asymmetry": 0.03, "isotope": "53Cr", "quadrupole_coupling_size_MHz": 2.17, "highest_NQR_line_MHz": 1.08}, "Se1": {"Vzz_1e21_V_per_m2": -4.1, "asymmetry": 0.06}, "Se2": {"Vzz_1e21_V_per_m2": -4.24, "asymmetry": 0.05}}}, "structure": {"cell": {"a": 6.504, "b": 11.264, "c": 7.142, "beta": 107.65}, "sites": [["Na", "2a", 0, 0, 0], ["Na", "4g", 0, 0.3323, 0], ["Al", "2d", 0, 0.5, 0.5], ["Cr", "4h", 0, 0.1666, 0.5], ["Se", "4i", 0.2343, 0, 0.7033], ["Se", "8j", 0.2343, 0.3332, 0.7029]], "relaxed_in": "r²SCAN", "starting_structure": "a calculated one from the Alexandria database"}, "ground_state": {"method": "r²SCAN", "program": "dft", "energy_above_hull_meV_per_atom": 15, "magnetic_order": "ferromagnetic", "kind_of_order_is_decided_in_this_method": false}, "notes_on_the_results": {"notes": ["By Löwdin's projections, Al's p orbital along the axis of Vzz holds 0.59 electrons, and the two across it 0.58 each on average. These counts move charge from anions to cations, so they compare only between sites with like neighbours, and to about 0.03 electron. In our tests an imbalance of under 0.2 electron followed the gradient poorly.", "The remaining notes are on the crystal's structure and ground state.", "The magnetic order is undecided, since the lowest states are too close to rank with confidence.", "The gap depends on the order: in r²SCAN and on the same k-points, another state, with opposed spins and no net moment, has a gap that is 0.11 eV wider.", "Without a U, the gap in r²SCAN of a compound with moments on an open d shell can be several times too narrow."]}, "run_times": {"this_property": ["r²SCAN single point with electric field gradients (12 atoms, 192 k-points, spin-polarised): 51 s on 16 vCPUs (Intel Xeon).", "r²SCAN single point (12 atoms, 192 k-points, spin-polarised): 52 s on 16 vCPUs (Intel Xeon).", "Together these used 27 vCPU-minutes."]}}